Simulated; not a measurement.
{"formula": "Rb2ThCl4F2", "space_group": "C2/m", "property": "Bader charges", "method": {"name": "r²SCAN+rVV10, with Bader's analysis of the density", "program": "our DFT code", "known_error": "In our tests on over 100 crystals, our DFT code's and VASP's mean charges of an element differed by 0.01 e in the median, and by about 0.3 e at most, in perchlorates, where our DFT code's match a calculation with all the electrons."}, "notes": ["A Bader charge is not an oxidation state: in a salt it's usually smaller, and in an alloy it also counts how the atoms share the space.", "Our own script averages the atoms' charges, and gives any maximum of the density on a bond between two like atoms of a non-metal or metalloid to those atoms.", "The values leave out spin–orbit coupling.", "The remaining notes are on the crystal's structure and ground state.", "The gap of a halide in r²SCAN+rVV10 is typically 25 to 35% too narrow, by our tests."], "structure": {"cell": {"a": 11.575, "b": 7.648, "c": 5.594, "beta": 100.1}, "sites": [["Rb", "4i", 0.3361, 0, 0.6818], ["Th", "2a", 0, 0, 0], ["Cl", "8j", 0.1076, 0.2613, 0.7891], ["F", "4i", 0.1451, 0, 0.2983]], "relaxed_in": "r²SCAN+rVV10", "starting_structure": "a calculated one, made by putting other elements into a structure from the Materials Project or the Crystallography Open Database and relaxing it with the learned potential PET-OMat"}, "values": {"mean_charges_e": {"Rb": 0.89, "Th": 2.75, "Cl": -0.75, "F": -0.76}, "mean_basin_volumes_Å3": {"Rb": 27.6, "Th": 19.6, "Cl": 33.1, "F": 18.2}}, "ground_state": {"method": "r²SCAN+rVV10", "program": "our DFT code", "energy_above_hull_meV_per_atom": 70, "magnetic_order": "none"}, "run_times": {"this_property": ["Our DFT code, r²SCAN+rVV10 single point with Bader charges (9 atoms, 180 k-points): 8 s on 16 vCPUs (Intel Xeon)."]}}